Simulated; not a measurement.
{"formula": "CoBO3", "space_group": "R-3c", "property": "point defect", "of": {"defect": "interstitial Co"}, "method": {"name": "HSE06 supercell at one k-point, with the atoms held where r²SCAN left them after a search in PBEsol, and corrected for its size", "program": "VASP 6.6.1, with our DFT code for the band gap and the permittivities, and pydefect 0.10.1 for the correction"}, "notes": ["VASP then ran HSE06 on five of the defect's structures and on the perfect cell, with the atoms held. Those are the states that were stable in r²SCAN or might become so, with any other spin that lay lowest in PBEsol but that neither of the two could hold, and the hybrid hasn't tested any other charge. The valence-band top is the perfect cell's highest level, moved by r²SCAN's step from its k-point to the true top, and the gap of 3.3 eV is HSE06's by our DFT code.", "Where Co has a partly filled d or f shell, its levels are less sure, since its structures and spins come from semilocal functionals, and a hybrid too can misplace such a shell.", "Only its likeliest places were calculated, so a lower one may have been missed. Only the nearest neighbours are listed, so longer bonds may be left out. The host's Co may turn high-spin beside a defect, which wasn't sought, so lower states may have been missed.", "The remaining notes are on the crystal's structure and ground state.", "The gap in r²SCAN is typically 20 to 30% too narrow, by our tests."], "caution": "Some of these results are doubtful; see the notes after them.", "structure": {"cell": {"a": 4.448, "c": 13.652}, "sites": [["Co", "6b", 0, 0, 0], ["B", "6a", 0, 0, 0.25], ["O", "18e", 0.3086, 0, 0.25]], "relaxed_in": "r²SCAN", "starting_structure": "a calculated one from the Open Quantum Materials Database"}, "values": {"host_band_gap_eV": 3.27, "stable_charges": [2, 1, 0, -1], "transition_levels": [{"charges": "+2/+1", "above_valence_band_eV": 1.68, "below_conduction_band_eV": 1.58}, {"charges": "+1/0", "above_valence_band_eV": 1.81, "below_conduction_band_eV": 1.46}, {"charges": "0/-1", "above_valence_band_eV": 3.27, "below_conduction_band_eV": 0.0}]}, "ground_state": {"method": "r²SCAN", "program": "our DFT code", "energy_above_hull_meV_per_atom": 42, "magnetic_order": "none"}, "notes_on_the_results": {"notes": ["Charges from +3 to −1 were calculated, in a supercell of 110 atoms whose images lie 9.5 Å apart. There, at one mean-value k-point, away from Γ, VASP relaxed 27 defect structures with PBEsol, and then, with r²SCAN, the best at each charge that the defect held. A relaxation stops, often at its first step in the second functional, once it is predicted to gain under 4 meV more in the first or 8 meV in the second, and that gain is counted. One that runs out of steps may have up to 50 meV left. The size correction (after Kumagai and Oba) uses a static permittivity of 8.8.", "As the Fermi level rises through the gap, the defect's charge goes from +2 to +1, then 0, then −1. (+2/+1) lies 1.68 eV above the valence-band top and 1.58 eV below the conduction-band bottom. (+1/0) lies 1.81 eV above the valence-band top and 1.46 eV below the conduction-band bottom. (0/−1) lies 3.27 eV above the valence-band top and 0.00 eV below the conduction-band bottom.", "Counting from the valence-band top, the study from r²SCAN's energies, in the same gap, has (+3/+2) at 0.56 eV; (+2/+1) at 1.78 eV; (+1/0) at 1.86 eV.", "At a charge of +2, with three unpaired electrons and 90% of the atoms' spin on one Co, it has 6 O at 1.84 to 1.90 Å and 1 B at 2.03 Å, and one B atom has moved 0.9 Å away from it. At a charge of +1, with four unpaired electrons and 66% of the atoms' spin on one Co, it has 6 O at 1.81 to 1.91 Å, and one B atom has moved 1.2 Å away from it. At a charge of 0, with five unpaired electrons and 76% of the atoms' spin on two Co, it has 6 O at 1.86 to 2.16 Å, 1 B at 1.94 Å and 1 Co at 2.25 Å. At a charge of −1, with four unpaired electrons and 86% of the atoms' spin on four Co, it has 6 O at 1.86 to 2.04 Å and 1 B at 1.89 Å.", "At a charge of 0, HSE06 leaves a force of 2.0 eV/Å, net of any in the perfect cell, on an atom, so that state might gain up to some tenths of an eV by relaxing.", "In r²SCAN another spin lay about as low at a charge of +3. The hybrid may not have been run with that spin, so such a charge may be more stable than it seems here.", "The charge +1 is stable by only 0.07 eV, which is within this method's error, so it may not be stable at all. The level (0/−1) lies so near the conduction-band bottom that the charge −1 may not be stable. HSE06 may make the gap of a non-magnetic compound of Co far too wide, as it does pyrite's by over 1 eV, so levels may lie nearer one edge or both than is given."], "on_the_method": {"known_error": "This sort of defect wasn't checked systematically, but donors' levels deeper than 0.1 eV were 0.3 eV from measured ones on average, and anion vacancies' 0.5 eV."}}, "run_times": {"this_property": ["Our DFT code, r²SCAN single point (10 atoms, 100 k-points): 5 s on 4 vCPUs (Intel Xeon).", "Our DFT code, HSE06 single point with band energies (10 atoms, 200 k-points, bands at 2 k-points): 50 s on 16 vCPUs (Intel Xeon).", "Our DFT code, r²SCAN single point with band energies (10 atoms, 245 k-points, bands at 4 k-points): 5 s on 4 vCPUs (Intel Xeon).", "Our DFT code, r²SCAN DFPT Γ-point phonons, permittivity and Born charges with their ground state (10 atoms, 320 k-points, further k-points of its own for the field's response): 26 s on 16 vCPUs (Intel Xeon).", "pydefect, finite-size charge corrections, 35 runs: 1 to 3 s each on 4 vCPUs, summing to 79 s.", "Its runs, timed or not, include those on the perfect crystal, and the semilocal search for the defect's structures."]}}